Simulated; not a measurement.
{"formula": "Y8GeAs3Te4", "space_group": "R-3m", "property": "electric field gradients and quadrupole couplings", "method": {"name": "r²SCAN+rVV10", "program": "dft", "known_error": "In our tests on 74 crystals, 83 quadrupole couplings of various elements lay typically 10% from the measured ones, and within 25% four times in five, though small ones can be far off."}, "notes": ["The gradients are for atoms at rest. Vzz is the tensor's principal value of largest size. A coupling is the size of eQVzz/h, for the isotope's tabulated quadrupole moment Q (Stone, IAEA, INDC(NDS)-0833, 2021). A site's number counts its element's sites in the structure's order.", "Spin–orbit coupling is left out, which can move the gradients at and beside Te. In our tests it moved some heavy elements' by next to nothing, and Bi's in Bi₂Se₃ by over half."], "caution": "Some of these results are doubtful; see the notes after them.", "values": {"sites": {"Y1": {"Vzz_1e21_V_per_m2": 0.4, "asymmetry": 0.0}, "Y2": {"Vzz_1e21_V_per_m2": -1.52, "asymmetry": 0.2}, "Ge": {"Vzz_1e21_V_per_m2": 0.85, "asymmetry": 0.0, "isotope": "73Ge", "quadrupole_coupling_size_MHz": 4.03, "highest_NQR_line_MHz": 0.671}, "As": {"Vzz_1e21_V_per_m2": 0.88, "asymmetry": 0.97, "isotope": "75As", "quadrupole_coupling_size_MHz": 6.63, "highest_NQR_line_MHz": 3.8}, "Te1": {"Vzz_1e21_V_per_m2": 2.35, "asymmetry": 0.0}, "Te2": {"Vzz_1e21_V_per_m2": 2.25, "asymmetry": 0.03}}}, "structure": {"cell": {"a": 8.398, "c": 21.062}, "sites": [["Y", "6c", 0, 0, 0.2601], ["Y", "18h", 0.1653, 0.8347, 0.0732], ["Ge", "3a", 0, 0, 0], ["As", "9e", 0.5, 0, 0], ["Te", "3b", 0, 0, 0.5], ["Te", "9d", 0.5, 0, 0.5]], "relaxed_in": "r²SCAN+rVV10", "starting_structure": "a calculated one from the Alexandria database"}, "ground_state": {"method": "r²SCAN+rVV10", "program": "dft", "energy_above_hull_meV_per_atom": 3, "magnetic_order": "none"}, "notes_on_the_results": {"notes": ["By Löwdin's projections, As's p orbital along the axis of Vzz holds 1.37 electrons, and the two across it 1.35 each on average. These counts move charge from anions to cations, so they compare only between sites with like neighbours, and to about 0.03 electron. In our tests an imbalance of under 0.2 electron followed the gradient poorly.", "At Y1, Y2, Ge, Te1 and Te2, a coarser mesh of k-points may change the gradient by up to a quarter, or by 0.04 × 10²¹ V/m² where it is small.", "Where the asymmetry is near 1, Vzz's sign and axis say little."]}, "run_times": {"this_property": ["r²SCAN+rVV10 single point with electric field gradients, 2 runs (16 atoms): 16 s (448 k-points) and 22 s (6×6×6 k-mesh) on 16 vCPUs (AMD EPYC).", "r²SCAN+rVV10 single point (16 atoms, 8×8×8 k-mesh): 20 s on 16 vCPUs (AMD EPYC).", "Together these used 15 vCPU-minutes."]}}